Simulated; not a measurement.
{"material": "Rh(001) on CaWO₄(001) (scheelite structure)", "family": "metal films on oxides and halides", "design": {"metal": "Rh(001)", "substrate": "CaWO4(001)"}, "interface": "Rh(001) on CaWO₄(001) (scheelite structure)", "metal_structure": "fcc", "model": "A clean film on a clean face, at 0 K. It is strained to a common cell with at least six of its atoms to a layer, and never to a smaller one or a multiple of that, even where the two lattices match, so it usually meets the face at many different sites. The work of adhesion is the work to part them, or twice the metal's surface energy if that is less. The contact angle follows from it by the Young–Dupré equation.", "method": "r²SCAN+rVV10 with PAW at 450 eV, in the DFT code. The learned potential PET-MAD searched for the face's reconstruction and the film's placing, and DFT relaxed the lowest that it found, with the ceramic's lower half held and the film's outer layers rigid. There is no dipole correction. Each material's crystal and surface energy, and an insulator's band edges, were calculated once beforehand, and aren't among this design's timed runs.", "check_against_measurements": {"summary": "The work of adhesion was compared with published wetting, mostly read at second hand (Harding 1970, Ogino 1973, Li 1992, Gladkikh 2015, and others). Nearly all is of liquid drops, whose works were divided by 0.78, the median ratio of the liquids' measured tensions to the calculated surface energies. On 46 pairs, changes were 0.73 J/m² off, against 0.84 for predicting none, but changes of substrate alone were no better than predicting none, and Fe, Co and Ni on silica came out about 1 J/m² too low. So the least change is supported only for a change of metal. A single contact angle, fitted to all pairs, does better, at 0.60. Pairs that reacted in the laboratory were left out, though some are allowed here, such as Ti on MgO. The angle was not scored, and the height and the barrier are unchecked. Three pairs that were found later, on Y₂O₃ and BaTiO₃, were missed by 0.4 to 0.6 J/m², and leave those figures nearly as they are. Only 16 of the listed crystals were compared, so the rest are unchecked, as are films of Sb, Bi and compounds.", "properties": {"work of adhesion": {"bar": "missed, with an error in a change of 0.73 J/m² where at most 0.45 was allowed, and 73% of signs right where 80% were needed", "least_change_taken_as_resolved": "0.8 J/m²"}}, "failed": {"a work of adhesion's change between two substrates": "an error in a change of 0.68 J/m², against a bar of 0.45 and 0.60 for predicting no change"}}, "known_limit": "The work to part is the strained film's, while the metal's surface energy is the unstrained one. The contact angle, the cap on the work of adhesion and any interface energy therefore mix the two, and may be biased where the strain changes the film's area by over 5%, as it does in this cell. The size of that bias wasn't calculated.", "warnings": ["There is no Hubbard U, and no spin unless the metal is a magnet, so electrons that pass to the oxide's cations are poorly described."], "work_of_adhesion_J_per_m2": 1.01, "work_to_part_J_per_m2": 1.01, "work_to_part_before_sides_relax_J_per_m2": 1.71, "work_to_part_by_PET_MAD_J_per_m2": 0.4, "given_back_as_sides_relax_J_per_m2": {"film": 0.1, "ceramic": 0.6}, "contact_angle_degrees": 132, "metal_surface_energy_J_per_m2": 3.08, "ceramic_surface_energy_mean_of_both_faces_J_per_m2": 0.75, "first_layer_above_highest_ceramic_atom_angstrom": 1.96, "first_layer_to_nearest_ceramic_atom": {"Rh–O": {"least_angstrom": 2.02, "mean_angstrom": 2.51, "film_atoms": 17, "film_atoms_near_the_least": 8, "near_means_within_angstrom": 0.35}, "Rh–Ca": {"least_angstrom": 3.09, "mean_angstrom": 3.66, "film_atoms": 17, "film_atoms_near_the_least": 5, "near_means_within_angstrom": 0.35}, "Rh–W": {"least_angstrom": 2.71, "mean_angstrom": 3.38, "film_atoms": 17, "film_atoms_near_the_least": 4, "near_means_within_angstrom": 0.35}}, "in_the_top_angstrom_of_a_cell_of_the_bare_face": "2 O", "area_angstrom2": 108.8, "film_principal_strains": [-0.0554, -0.0554], "angle_as_laid_between_film_shortest_in_plane_bond_and_face_shortest_repeat_degrees": 14.0, "k_mesh": [3, 3, 1], "electron_barrier_with_HSE06_edges_eV": 1.93, "ceramic_HSE06_gap_on_its_mesh_eV": 5.69, "barrier_range_over_the_middle_atoms_eV": 0.43, "barrier_definition": "The bulk's HSE06 conduction edge, lined up on the electrostatic potential at the slab's middle atoms, less the slab's r²SCAN+rVV10 Fermi level. The range is the span of those atoms' line-ups. That span is between single sites of a thin, relaxed slab, and isn't the mean's error. In 173 test designs the innermost atoms alone moved the mean by at most about 0.25 eV.", "bulk_HSE06_and_r2SCAN_edges_seconds_on_16_CPUs": 57, "crystals": ["CaWO₄ is indexed in I41/a, with a = 5.217 Å, c = 11.261 Å, as DFT relaxed it. It started from the Crystallography Open Database's entry 9009627, which PET-MAD relaxed first."], "structure_relaxed_by_PET_MAD": {"cell_angstrom": [[10.433, 0.0, 0.0], [0.0, 10.433, 0.0], [0.0, 0.0, 29.393]], "elements": ["O", "O", "O", "O", "O", "O", "O", "O", "Ca", "Ca", "Ca", "Ca", "W", "W", "W", "W", "O", "O", "O", "O", "O", "O", "O", "O", "O", "O", "O", "O", "O", "O", "O", "O", "Ca", "Ca", "Ca", "Ca", "W", "W", "W", "W", "O", "O", "O", "O", "O", "O", "O", "O", "O", "O", "O", "O", "O", "O", "O", "O", "Ca", "Ca", "Ca", "Ca", "W", "W", "W", "W", "O", "O", "O", "O", "O", "O", "O", "O", "O", "O", "O", "O", "O", "O", "O", "O", "Ca", "Ca", "Ca", "Ca", "W", "W", "W", "W", "O", "O", "O", "O", "O", "O", "O", "O", "Rh", "Rh", "Rh", "Rh", "Rh", "Rh", "Rh", "Rh", "Rh", "Rh", "Rh", "Rh", "Rh", "Rh", "Rh", "Rh", "Rh", "Rh", "Rh", "Rh", "Rh", "Rh", "Rh", "Rh", "Rh", "Rh", "Rh", "Rh", "Rh", "Rh", "Rh", "Rh", "Rh", "Rh", "Rh", "Rh", "Rh", "Rh", "Rh", "Rh", "Rh", "Rh", "Rh", "Rh", "Rh", "Rh", "Rh", "Rh", "Rh", "Rh", "Rh", "Rh", "Rh", "Rh", "Rh", "Rh", "Rh", "Rh", "Rh", "Rh", "Rh", "Rh", "Rh", "Rh", "Rh", "Rh", "Rh", "Rh"], "positions_angstrom": [[4.069, 0.885, 5.5], [4.069, 6.101, 5.5], [9.285, 0.885, 5.5], [9.285, 6.101, 5.5], [1.153, 4.341, 5.501], [1.153, 9.557, 5.501], [6.37, 4.341, 5.501], [6.37, 9.557, 5.501], [2.61, 2.612, 6.505], [2.61, 7.829, 6.505], [7.827, 2.612, 6.505], [7.827, 7.829, 6.505], [0.002, 0.004, 6.503], [0.002, 5.221, 6.503], [5.219, 0.004, 6.503], [5.219, 5.221, 6.503], [4.304, 3.931, 7.402], [4.304, 9.147, 7.402], [9.52, 3.931, 7.402], [9.52, 9.147, 7.402], [0.915, 1.295, 7.402], [0.915, 6.512, 7.402], [6.132, 1.295, 7.402], [6.132, 6.512, 7.402], [3.473, 1.25, 8.287], [3.473, 6.466, 8.287], [8.69, 1.25, 8.287], [8.69, 6.466, 8.287], [1.745, 3.975, 8.285], [1.745, 9.191, 8.285], [6.961, 3.975, 8.285], [6.961, 9.191, 8.285], [0.001, 2.611, 9.237], [0.001, 7.827, 9.237], [5.218, 2.611, 9.237], [5.218, 7.827, 9.237], [2.61, 0.003, 9.245], [2.61, 5.219, 9.245], [7.826, 0.003, 9.245], [7.826, 5.219, 9.245], [3.867, 4.403, 10.221], [3.867, 9.62, 10.221], [9.084, 4.403, 10.221], [9.084, 9.62, 10.221], [1.349, 0.814, 10.221], [1.349, 6.03, 10.221], [6.566, 0.814, 10.221], [6.566, 6.03, 10.221], [1.329, 3.41, 11.13], [1.323, 8.652, 11.184], [6.563, 3.421, 11.175], [6.525, 8.629, 11.174], [3.892, 1.782, 11.188], [3.887, 7.022, 11.13], [9.124, 1.804, 11.173], [9.087, 7.012, 11.178], [0.013, -0.001, 12.109], [-0.006, 5.242, 12.069], [5.205, 0.002, 12.11], [5.225, 5.19, 12.069], [2.603, 2.616, 12.096], [2.615, 7.821, 12.092], [7.842, 2.607, 12.112], [7.81, 7.83, 12.114], [1.831, 1.362, 13.134], [1.762, 6.575, 13.029], [7.02, 1.327, 13.044], [7.001, 6.585, 13.127], [3.456, 3.865, 13.028], [3.387, 9.077, 13.129], [8.652, 3.854, 13.122], [8.634, 9.11, 13.044], [0.879, 3.935, 13.879], [0.693, 9.198, 14.326], [6.082, 3.844, 14.201], [6.029, 9.09, 14.071], [4.527, 1.24, 14.322], [4.345, 6.5, 13.881], [9.629, 1.347, 14.072], [9.574, 6.592, 14.207], [2.613, -0.003, 15.004], [2.608, 5.219, 14.824], [7.828, 0.002, 14.837], [7.83, 5.21, 14.959], [0.068, 2.688, 14.883], [-0.128, 7.878, 15.224], [5.347, 2.558, 15.218], [5.164, 7.742, 14.882], [1.36, 1.982, 15.886], [1.344, 6.893, 15.796], [6.844, 1.745, 15.948], [6.282, 6.782, 15.9], [3.879, 3.55, 15.786], [3.875, 8.45, 15.888], [9.388, 3.655, 15.902], [8.807, 8.694, 15.95], [17.31, 3.714, 18.09], [14.908, 3.048, 17.65], [12.423, 2.474, 18.015], [9.96, 1.795, 18.09], [17.927, 1.25, 17.902], [16.735, 6.159, 17.943], [14.27, 5.511, 18.096], [11.81, 4.934, 18.094], [9.347, 4.283, 17.944], [16.122, 8.649, 18.088], [13.658, 7.972, 18.017], [11.169, 7.398, 17.66], [19.2, 6.728, 18.088], [15.449, 0.628, 18.067], [13.04, 10.44, 18.126], [10.633, 9.82, 18.067], [18.589, 9.194, 17.903], [18.849, 2.756, 19.999], [16.378, 2.172, 19.969], [13.948, 1.561, 20.007], [11.49, 0.917, 20.034], [9.024, 0.299, 19.961], [18.254, 5.224, 19.982], [15.798, 4.623, 19.997], [13.338, 3.983, 19.983], [10.88, 3.376, 20.009], [17.658, 7.689, 19.999], [15.194, 7.07, 20.008], [12.735, 6.463, 19.986], [10.276, 5.823, 19.996], [17.049, 10.147, 19.96], [14.584, 9.529, 20.033], [12.126, 8.886, 20.006], [9.696, 8.274, 19.966], [17.331, 3.689, 21.999], [14.876, 3.075, 21.999], [12.421, 2.461, 21.999], [9.966, 1.848, 21.999], [17.945, 1.234, 21.999], [16.717, 6.144, 21.999], [14.262, 5.53, 21.999], [11.808, 4.916, 21.999], [9.353, 4.302, 21.999], [16.104, 8.598, 21.999], [13.649, 7.985, 21.999], [11.194, 7.371, 21.999], [19.172, 6.757, 21.999], [15.49, 0.62, 21.999], [13.035, 10.44, 21.999], [10.58, 9.826, 21.999], [18.558, 9.212, 21.999], [18.865, 2.768, 23.893], [16.41, 2.154, 23.893], [13.956, 1.541, 23.893], [11.501, 0.927, 23.893], [9.046, 0.313, 23.893], [18.252, 5.223, 23.893], [15.797, 4.609, 23.893], [13.342, 3.996, 23.893], [10.887, 3.382, 23.893], [17.638, 7.678, 23.893], [15.183, 7.064, 23.893], [12.728, 6.45, 23.893], [10.273, 5.837, 23.893], [17.024, 10.133, 23.893], [14.569, 9.519, 23.893], [12.114, 8.905, 23.893], [9.66, 8.292, 23.893]]}, "structure_relaxed_by_DFT": {"cell_angstrom": [[10.433, 0.0, 0.0], [0.0, 10.433, 0.0], [0.0, 0.0, 29.393]], "elements": ["O", "O", "O", "O", "O", "O", "O", "O", "Ca", "Ca", "Ca", "Ca", "W", "W", "W", "W", "O", "O", "O", "O", "O", "O", "O", "O", "O", "O", "O", "O", "O", "O", "O", "O", "Ca", "Ca", "Ca", "Ca", "W", "W", "W", "W", "O", "O", "O", "O", "O", "O", "O", "O", "O", "O", "O", "O", "O", "O", "O", "O", "Ca", "Ca", "Ca", "Ca", "W", "W", "W", "W", "O", "O", "O", "O", "O", "O", "O", "O", "O", "O", "O", "O", "O", "O", "O", "O", "Ca", "Ca", "Ca", "Ca", "W", "W", "W", "W", "O", "O", "O", "O", "O", "O", "O", "O", "Rh", "Rh", "Rh", "Rh", "Rh", "Rh", "Rh", "Rh", "Rh", "Rh", "Rh", "Rh", "Rh", "Rh", "Rh", "Rh", "Rh", "Rh", "Rh", "Rh", "Rh", "Rh", "Rh", "Rh", "Rh", "Rh", "Rh", "Rh", "Rh", "Rh", "Rh", "Rh", "Rh", "Rh", "Rh", "Rh", "Rh", "Rh", "Rh", "Rh", "Rh", "Rh", "Rh", "Rh", "Rh", "Rh", "Rh", "Rh", "Rh", "Rh", "Rh", "Rh", "Rh", "Rh", "Rh", "Rh", "Rh", "Rh", "Rh", "Rh", "Rh", "Rh", "Rh", "Rh", "Rh", "Rh", "Rh", "Rh"], "positions_angstrom": [[4.069, 0.885, 5.5], [4.069, 6.101, 5.5], [9.285, 0.885, 5.5], [9.285, 6.101, 5.5], [1.153, 4.341, 5.501], [1.153, 9.557, 5.501], [6.37, 4.341, 5.501], [6.37, 9.557, 5.501], [2.61, 2.612, 6.505], [2.61, 7.829, 6.505], [7.827, 2.612, 6.505], [7.827, 7.829, 6.505], [0.002, 0.004, 6.503], [0.002, 5.221, 6.503], [5.219, 0.004, 6.503], [5.219, 5.221, 6.503], [4.304, 3.931, 7.402], [4.304, 9.147, 7.402], [9.52, 3.931, 7.402], [9.52, 9.147, 7.402], [0.915, 1.295, 7.402], [0.915, 6.512, 7.402], [6.132, 1.295, 7.402], [6.132, 6.512, 7.402], [3.473, 1.25, 8.287], [3.473, 6.466, 8.287], [8.69, 1.25, 8.287], [8.69, 6.466, 8.287], [1.745, 3.975, 8.285], [1.745, 9.191, 8.285], [6.961, 3.975, 8.285], [6.961, 9.191, 8.285], [0.001, 2.611, 9.237], [0.001, 7.827, 9.237], [5.218, 2.611, 9.237], [5.218, 7.827, 9.237], [2.61, 0.003, 9.245], [2.61, 5.219, 9.245], [7.826, 0.003, 9.245], [7.826, 5.219, 9.245], [3.867, 4.403, 10.221], [3.867, 9.62, 10.221], [9.084, 4.403, 10.221], [9.084, 9.62, 10.221], [1.349, 0.814, 10.221], [1.349, 6.03, 10.221], [6.566, 0.814, 10.221], [6.566, 6.03, 10.221], [1.322, 3.427, 11.093], [1.314, 8.65, 11.105], [6.537, 3.435, 11.077], [6.533, 8.654, 11.094], [3.902, 1.783, 11.106], [3.894, 7.006, 11.092], [9.116, 1.779, 11.093], [9.112, 6.999, 11.076], [0.011, 0.005, 12.117], [0.007, 5.217, 12.113], [5.206, -0.004, 12.116], [5.21, 5.218, 12.113], [2.608, 2.606, 12.032], [2.61, 7.83, 12.03], [7.821, 2.608, 12.01], [7.829, 7.825, 12.01], [1.838, 1.322, 13.002], [1.799, 6.581, 13.005], [7.042, 1.329, 12.984], [7.014, 6.576, 12.977], [3.419, 3.854, 13.006], [3.377, 9.115, 12.999], [8.637, 3.858, 12.978], [8.607, 9.105, 12.983], [0.812, 3.894, 14.035], [0.722, 9.145, 14.172], [6.08, 3.835, 14.031], [5.953, 9.088, 14.17], [4.493, 1.292, 14.176], [4.405, 6.542, 14.035], [9.697, 1.345, 14.17], [9.57, 6.6, 14.027], [2.608, 0.0, 14.838], [2.609, 5.217, 14.786], [7.825, 0.001, 14.752], [7.826, 5.216, 14.74], [0.072, 2.637, 15.103], [-0.119, 7.851, 15.082], [5.335, 2.585, 15.087], [5.146, 7.798, 15.105], [1.653, 1.937, 15.729], [1.257, 6.822, 15.744], [6.802, 1.733, 15.817], [6.459, 6.68, 15.765], [3.962, 3.616, 15.752], [3.562, 8.5, 15.726], [9.192, 3.752, 15.764], [8.848, 8.702, 15.816], [17.345, 3.708, 17.896], [14.919, 3.04, 17.627], [12.402, 2.448, 17.697], [9.968, 1.843, 17.827], [17.941, 1.233, 17.716], [16.712, 6.139, 17.702], [14.27, 5.53, 17.869], [11.812, 4.904, 17.869], [9.372, 4.294, 17.704], [16.112, 8.587, 17.828], [13.677, 7.986, 17.698], [11.164, 7.389, 17.618], [19.172, 6.727, 17.897], [15.463, 0.586, 17.836], [13.039, 10.434, 17.924], [10.617, 9.842, 17.838], [18.571, 9.202, 17.715], [18.864, 2.756, 19.8], [16.396, 2.16, 19.758], [13.956, 1.553, 19.788], [11.492, 0.914, 19.802], [9.033, 0.306, 19.754], [18.257, 5.217, 19.787], [15.804, 4.612, 19.788], [13.342, 3.986, 19.767], [10.893, 3.373, 19.792], [17.649, 7.677, 19.8], [15.188, 7.06, 19.793], [12.739, 6.447, 19.767], [10.277, 5.821, 19.788], [17.048, 10.127, 19.753], [14.589, 9.519, 19.802], [12.124, 8.88, 19.789], [9.683, 8.273, 19.762], [17.336, 3.682, 21.799], [14.881, 3.068, 21.799], [12.427, 2.455, 21.799], [9.972, 1.841, 21.799], [17.95, 1.227, 21.799], [16.723, 6.137, 21.799], [14.268, 5.523, 21.799], [11.813, 4.91, 21.799], [9.358, 4.296, 21.799], [16.109, 8.592, 21.799], [13.654, 7.978, 21.799], [11.199, 7.364, 21.799], [19.177, 6.751, 21.799], [15.495, 0.614, 21.799], [13.04, 10.433, 21.799], [10.585, 9.819, 21.799], [18.564, 9.206, 21.799], [18.87, 2.762, 23.693], [16.416, 2.148, 23.693], [13.961, 1.534, 23.693], [11.506, 0.92, 23.693], [9.051, 0.307, 23.693], [18.257, 5.216, 23.693], [15.802, 4.603, 23.693], [13.347, 3.989, 23.693], [10.892, 3.375, 23.693], [17.643, 7.671, 23.693], [15.188, 7.058, 23.693], [12.733, 6.444, 23.693], [10.279, 5.83, 23.693], [17.029, 10.126, 23.693], [14.574, 9.512, 23.693], [12.12, 8.899, 23.693], [9.665, 8.285, 23.693]]}, "run_times": ["search of a film's placings with PET-MAD (164 atoms): 222 s on 16 vCPUs (AMD EPYC).", "r²SCAN+rVV10 relaxation of a slab, 5 runs (68 to 164 atoms): 41 to 2,368 s each on 16 vCPUs (AMD EPYC, Intel Xeon).", "r²SCAN+rVV10 levels of a slab (164 atoms): 197 s on 16 vCPUs (AMD EPYC)."]}